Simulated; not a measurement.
{"formula": "Mg3W2Al18", "space_group": "Fd-3m", "property": "surface energy and work function", "of": {"face": "(1 1 1)", "terminations": ["Mg, with 3 Al at 0.56 Å beneath it as cut", "3 Al, with 3 Al at 0.23 Å and 6 Al at 0.99 Å beneath it as cut"]}, "method": {"name": "r²SCAN on a slab", "program": "dft", "known_error": "In our r²SCAN tests, work functions were 0.2 eV too low on average and up to 0.7 (37 faces of 16 crystals), and five elements' mean surface energies within 21% of measurement; compounds' are untested."}, "notes": ["The surface stress is rough: in our test on one face of a metal, it went from 0.8 to 1.9 N/m with the mesh and the thickness.", "The cut breaks 22.8 Mg–Al (3.11 to 3.20 Å), 19.6 Al–Al (2.69 to 2.85 Å), 3.3 W–Al (2.59 Å) and 1.1 Mg–Mg (3.16 Å) bonds per nm², for the two new faces together.", "The slab's two sides differ, so its energy and stress are their means, and any pair of numbers is in the order of the terminations.", "The slab is bare and stoichiometric. A learned potential (PET-OMat) chose its cut and starting positions, from which r²SCAN relaxed it, with its middle held. A reconstruction may have been missed, and no other thickness was tried.", "The values leave out spin–orbit coupling."], "values": {"mean_surface_energy_J_per_m2": 1.08, "work_function_eV": [4.12, 4.46], "mean_tensile_surface_stress_averaged_over_directions_N_per_m": 2.6, "outer_atoms_move_out_from_slab_middle_A": [{"Mg": -0.2}, {"Al": 0.03}]}, "structure": {"origin_choice": 2, "cell": {"a": 14.577}, "sites": [["Mg", "8a", 0.125, 0.125, 0.125], ["Mg", "16c", 0, 0, 0], ["W", "16d", 0.5, 0.5, 0.5], ["Al", "48f", 0.4829, 0.125, 0.125], ["Al", "96g", 0.0588, 0.0588, 0.3235]], "relaxed_in": "r²SCAN", "starting_structure": "a calculated one from the Materials Project", "slab": {"atoms": 92, "thickness_A": 16.8, "surface_cell": {"a": 10.31, "b": 10.31, "gamma": 120.0}}}, "ground_state": {"method": "r²SCAN", "program": "dft", "energy_above_hull_meV_per_atom": 0, "magnetic_order": "none"}, "notes_on_the_results": {"notes": ["Another cut of this face gives 1.11 J/m², as the mean of its two sides."]}, "run_times": {"this_property": ["The learned potential PET-OMat, first guess at the structure, which DFT may not use (46 atoms): 11 s on 4 vCPUs (Intel Xeon).", "The learned potential PET-OMat, screening and relaxations of candidate slabs, 4 runs: from 67 s (at most 112 atoms, 1 face) to 4.3 min (at most 200 atoms, 4 faces) on 16 vCPUs (AMD EPYC), summing to 9.1 min.", "r²SCAN relaxation in a fixed cell, 7 runs (92 atoms, cell with vacuum): from 34 s (16 k-points, 6 steps) to 1.8 min (12 k-points, 7 steps) on 16 vCPUs (AMD EPYC), summing to 8.8 min.", "r²SCAN single point, 10 runs: from 51 s (46 atoms, 288 k-points) to 2.3 min (92 atoms, 24 k-points, cell with vacuum) on 16 vCPUs (AMD EPYC), summing to 14 min.", "Together these used 8.6 vCPU-hours.", "These runs were for 7 cuts of its faces together."]}}